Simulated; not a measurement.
{"formula": "CaGa4O7", "space_group": "Pmn2_1", "property": "refractive index and optical absorption", "method": {"name": "r²SCAN by independent particles, moved to HSE06's gap, without excitons, local fields, phonons or spin–orbit coupling", "program": "dft", "known_error": "In our tests on 54 crystals with direct gaps over 1.2 eV, it missed the refractive index measured below the gap by 3% on average, while Abbe numbers were about a quarter too high, and absorption near the edge was often only half the measured."}, "notes": ["The remaining notes are on the crystal's structure and ground state.", "The gap in r²SCAN is typically 20 to 30% too narrow, by our tests."], "caution": "The crystal's structure or ground state is in some doubt; see the notes after the results.", "values": {"refractive_index_at_long_wavelengths": 1.72, "electronic_permittivity": 2.95, "refractive_index_at_589_nm": 1.75, "refractive_index_at_589_nm_by_polarisation": {"along a": 1.76, "along b": 1.74, "along c": 1.74}, "birefringence_at_long_wavelengths": 0.019, "birefringence_at_589_nm": 0.019, "abbe_number": 37, "onset_of_direct_absorption_at_1_per_μm_eV": 4.55, "onset_above_band_gap_eV": 0.08, "onset_of_direct_absorption_at_10_per_μm_eV": 5.23, "direct_absorption_at_589_nm_per_μm": 0, "efficiency_of_an_ideal_solar_cell_0.5_μm_thick_by_direct_absorption_percent": 0.0}, "structure": {"cell": {"a": 13.138, "b": 5.233, "c": 4.945}, "sites": [["Ca", "2a", 0, 0.057, 0], ["Ga", "4b", 0.1176, 0.6608, 0.462], ["Ga", "4b", 0.2483, 0.1752, 0.4467], ["O", "2a", 0, 0.802, 0.3426], ["O", "4b", 0.124, 0.7597, 0.8193], ["O", "4b", 0.129, 0.3279, 0.3617], ["O", "4b", 0.23, 0.8387, 0.3195]], "relaxed_in": "r²SCAN", "starting_structure": "a calculated one from the Alexandria database"}, "ground_state": {"method": "r²SCAN", "program": "dft", "energy_above_hull_meV_per_atom": 109, "magnetic_order": "none"}, "notes_on_the_results": {"notes": ["Every transition is moved up by 1.10 eV, which makes the least direct gap 4.49 eV, as in HSE06. That is also its band gap, to within 0.02 eV.", "The transition across r²SCAN's least direct gap, at Γ, is allowed: its Kane energy 2|p|²/m is 1.60 eV, as a mean over polarisations (0.00 along a, 0.00 along b and 4.8 along c).", "Some polarisation reaches 1 per μm at 4.49 eV, and at 4.67 eV all of them do, a spread of 0.18 eV. By axis, it is first reached at 4.63 eV along a, 4.67 eV along b and 4.49 eV along c.", "Up to 11 eV, the mean ε₂, smoothed by 0.1 eV, has a peak of 2.9 at 10.7 eV.", "The onsets share the error of HSE06's gap. In our tests on crystals other than halides to which it gave 4 to 6 eV, HSE06 missed 14 measured band gaps by 0.4 eV on average, nearly always too narrow, and 28 edges of absorption by as much, either way.", "The remaining notes are on the crystal's structure and ground state.", "The crystal lies 109 meV per atom above another structure of this formula, a measured one (COD 2002230) in space group C2/c."]}, "run_times": {"this_property": ["HSE06 single point with band energies (24 atoms, 18 k-points, bands at 6 k-points): 33 s on 16 vCPUs (AMD EPYC).", "r²SCAN single point with independent-particle optics, 2 runs (24 atoms, 60 k-points): 50 s (1 k-point for the optics, 48 empty bands) and 11 min (83 empty bands, k·p interpolation between the k-points) on 4 vCPUs (AMD EPYC).", "Together these used 56 vCPU-minutes."]}}